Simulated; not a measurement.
{"series": "Knocking atoms off a rearranged form of amorphous SiO₂ with free OH, then modified (added HCl: 6 in the cell, or 4.1 per nm²), along the normal", "what_changes": "the kicked atoms", "about": "These values are gathered from the members' own records, and the series may have further members that aren't given here. A pair of members is compared in the methods that have both. The methods disagree on it if two put it in opposite orders, each by more than any stated margin, and it's otherwise too close to tell if one is within that margin. Signs are counted likewise. A percentage is null where the mean size is within the margin. Agreement between methods doesn't show that they're right.", "quantities": [{"quantity": "the least kick that takes it off, in eV", "methods_and_checks": ["Molecular dynamics in r²SCAN in VASP, on few k-points, with each threshold found to within 3%. Where surfaces are compared, each has one site, chosen for its few bonds to the host, and beside a foreign atom if any is. It needn't be the easiest site. A group's atoms all get the same velocity, and the threshold for a recoil of just one of them could be quite different. A sample was searched again in other functionals. Three thresholds in r²SCAN were checked against electron-beam damage. A threshold's largest part is the energy to free an atom, which was checked by 24 elements' cohesive energies, without zero-point or spin–orbit terms. In r²SCAN those are a mean of 0.36 eV (6%) off, and the differences between elements 0.51 eV (25%), of which 94% have the right sign. The three thresholds meet the marks that were set beforehand, and those differences miss theirs, of 20%. Neither check has a surface of this sort, so it's unchecked."], "members": [{"member": "Si from atom 73, with 4 bonds to Cl and O", "note": "SiCl₂ leaves.", "r²SCAN": 18.4}, {"member": "SiCl₂ from atom 73, with 2 bonds to O", "note": "A weaker kick tears the group apart, so this doesn't show how strongly its leading atom is held. Its own record lists doubts.", "r²SCAN": 31.4}]}, {"quantity": "the frozen removal energy, in eV", "methods_and_checks": ["In VASP, on few k-points. The energy to take the kicked atoms far away with every atom frozen, theirs and the slab's, as single points on the r²SCAN structure. The slab and the free atoms are each neutral, and each the lowest that a few starting spins led to. The other methods start from r²SCAN's electronic states, and only rVV10 has long-range dispersion. Nothing relaxes, so it's more than a desorption energy. It can't be measured."], "members": [{"member": "Si from atom 73, with 4 bonds to Cl and O", "r²SCAN": 18.58, "r²SCAN+rVV10": 18.7, "PBEsol": 18.75, "RPBE": 17.18, "HSE06": 18.67}, {"member": "SiCl₂ from atom 73, with 2 bonds to O", "note": "Its own record lists doubts.", "r²SCAN": 10.22, "r²SCAN+rVV10": 10.45, "PBEsol": 10.13, "RPBE": 9.02, "HSE06": 10.02}], "agreement": {"margin": 0.1, "all methods": {"on_each_member's_sign": {"agree": 2, "disagree": 0}, "on_each_pair's_order": {"agree": 1, "disagree": 0}}, "r²SCAN+rVV10 against r²SCAN": {"on_each_member's_sign": {"agree": 2, "disagree": 0}, "on_each_pair's_order": {"agree": 1, "disagree": 0}, "mean_difference": 0.175, "mean_absolute_difference_as_percent_of_the_mean_size": 1.2, "mean_absolute_difference_in_changes_between_members_as_percent_of_their_mean_size": 1.3}, "PBEsol against r²SCAN": {"on_each_member's_sign": {"agree": 2, "disagree": 0}, "on_each_pair's_order": {"agree": 1, "disagree": 0}, "mean_difference": 0.04, "mean_absolute_difference_as_percent_of_the_mean_size": 0.9, "mean_absolute_difference_in_changes_between_members_as_percent_of_their_mean_size": 3.1}, "RPBE against r²SCAN": {"on_each_member's_sign": {"agree": 2, "disagree": 0}, "on_each_pair's_order": {"agree": 1, "disagree": 0}, "mean_difference": -1.3, "mean_absolute_difference_as_percent_of_the_mean_size": 9.0, "mean_absolute_difference_in_changes_between_members_as_percent_of_their_mean_size": 2.4}, "HSE06 against r²SCAN": {"on_each_member's_sign": {"agree": 2, "disagree": 0}, "on_each_pair's_order": {"agree": 1, "disagree": 0}, "mean_difference": -0.055, "mean_absolute_difference_as_percent_of_the_mean_size": 1.0, "mean_absolute_difference_in_changes_between_members_as_percent_of_their_mean_size": 3.5}}}]}